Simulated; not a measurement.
{"reaction": "TiCl4(PH3) → TiCl4 + PH3", "what": "Loss of PH3 from tetrachloro(phosphine)titanium as a neutral molecule, in the gas", "ligands": {"PH3": "phosphine"}, "about": "Each species is calculated as one uncharged molecule in vacuum, in its lowest form found, whatever its form in a real solid, liquid or vapour. Molecules are chosen to fill series, and some have never been made.", "series": ["Loss of PH3 from MCl4(PH3) as a neutral molecule, in the gas", "Loss of L from TiCl4L as a neutral molecule, in the gas", "Loss of PH3 from Ti(PH3)Z4 as a neutral molecule, in the gas"], "method": {"program": "Our DFT code, in Gaussian basis sets, with all electrons and scalar relativity (X2C).", "structures": "Shapes, conformers and spins were searched with the learned potential OrbMol-v2. The lowest few of each spin were then relaxed in PBE0-D3(BJ), which also gave the harmonic vibrations. That used x2c-TZVPPall on C and H, and the energies' basis on other atoms.", "energies": "Single points on those structures, each with a search for lower electronic states, in x2c-TZVPPall (quadruple zeta from K on) with added diffuse functions, and with no counterpoise correction. Open shells are unrestricted, and so is a singlet where that lowers it. Each species has the spin that is lowest in ωB97M-V, which is the main method. ωB97M(2) is a double hybrid.", "CCSD(T)": "On restricted Hartree–Fock orbitals, in x2c-TZVPPall, plus MP2's change on going to x2c-QZVPPall with added diffuse functions. Hf to Hg instead have cc-pwCVTZ-PP and cc-pwCVQZ-PP, with core potentials. The valence is correlated, with any shells just under it, and the rest is frozen. It isn't extrapolated to a complete basis.", "ωB97M-V in PySCF": "A repeat in a second code, PySCF, on the same structures, in def2-TZVPPD, which has core potentials beyond Kr and otherwise no relativity.", "thermal_terms": "An ideal gas at 1 bar, of rigid rotors with PBE0-D3(BJ)'s unscaled harmonic vibrations. The entropy of modes under about 100 cm⁻¹ is damped by Grimme's formula. Only one conformer counts, so entropies and free energies of floppy molecules are rough. All the methods share these terms, and the spin–orbit shift.", "charges_and_bond_orders": "Intrinsic charges and spin populations come from our DFT code's own form of intrinsic atomic orbitals, and bond orders are Wiberg–Mayer indices in similar orbitals.", "spin_orbit_coupling": "Only degenerate radicals' first-order lowering is counted, from their PBE0 orbitals, or for a free atom from our DFT code's built-in PBE atom."}, "check_against_measurements": "This reaction counts as unchecked, as the check had too few cases like it. On 25 measured binding enthalpies of neutral ligands (mostly CO on transition metals, and amines and ethers on group 13), ωB97M-V is off by a mean of 13 kJ/mol (12%), and misses the marks that were set beforehand.", "check_of_the_search": "Of 139 random reactions that were searched again, with 2.5 times the effort and other random starts, 0 of 263 species and 2 of 32 saddles came out over 4 kJ/mol lower. The largest fall in a barrier was 41 kJ/mol (13%). The reaction enthalpies moved by a mean of 0.1 kJ/mol (0.04%). That leaves out 1 whose repeat hadn't ended.", "products_less_reactants": {"enthalpy_at_298_K_kJ_per_mol": {"ωB97M-V": 13.5, "PBE0-D3(BJ)": 24.1, "r²SCAN-D4": 16.8, "ωB97M(2)": 16.6, "CCSD(T)": 15.9, "ωB97M-V in PySCF": 15.7}, "agreement": "The 6 values agree on its sign. They span 11 kJ/mol, or 79% of ωB97M-V's.", "its_parts_kJ_per_mol": {"ωB97M-V electronic energy": 20.5, "spin–orbit shift": 0.0, "PBE0-D3(BJ) zero-point energy": -7.7, "heating to 298 K": 0.8}, "PBE0-D3(BJ)_entropy_at_298_K_J_per_mol_K": 135, "ωB97M-V_Gibbs_energy_at_1_bar_kJ_per_mol": {"298 K": -27, "500 K": -55, "700 K": -83}, "D3(BJ)_dispersion's_part_of_PBE0's_value_kJ_per_mol": 15.1}, "the_broken_bond_in_PBE0-D3(BJ)": {"ligand": "PH3", "distances_Å": {"Ti–P": 2.692}, "bond_order": 0.37, "relaxed_force_constant_N_per_m": 44, "ligand's_intrinsic_charge_e": 0.19, "ligand's_Bader_charge_e": 0.12, "electronic_energy_to_part_the_unrelaxed_fragments_kJ_per_mol": 67, "their_relaxation_afterwards_kJ_per_mol": {"the rest": -30, "the ligand": -6}}, "ceilings_on_the_rate": {"method": "A rough ceiling, as no path was searched: the equilibrium constant, times the rate at which the two products would rejoin if every collision of hard spheres 5 Å across did so, and at most kT/h. A barrier to rejoining, a change of spin or the need to line up makes the real rate lower, perhaps by powers of ten. It's the forward rate alone, in the high-pressure limit, so a small molecule at a reactor's pressure can be far slower, and a surface far faster. The rates aren't checked against measurements, and an error of 10 kJ/mol changes one 8-fold at 300 °C. The methods share their entropies, whose error can be tenfold too, and isn't in the spread.", "200 °C": "In every method it's at the cap that kT/h sets, 10^13.0 per s, so the energies don't limit it.", "300 °C": "In every method it's at the cap that kT/h sets, 10^13.1 per s, so the energies don't limit it.", "400 °C": "In every method it's at the cap that kT/h sets, 10^13.1 per s, so the energies don't limit it."}, "species": [{"species": "TiCl4(PH3)", "name": "tetrachloro(phosphine)titanium", "formula": "H3Cl4PTi", "spin": "singlet", "starts_relaxed": {"by the learned potential": 32, "by DFT, until clearly higher": 4}, "in_PBE0-D3(BJ)": {"bonds_to_the_centre": [{"ligand": "Cl", "count": 1, "distances_Å": {"Ti–Cl": 2.192}, "bond_order": 1.02, "relaxed_force_constant_N_per_m": 229, "ligand's_intrinsic_charge_e": -0.32}, {"ligand": "Cl", "count": 3, "distances_Å": {"Ti–Cl": 2.206}, "bond_order": 0.98, "relaxed_force_constant_N_per_m": 197, "ligand's_intrinsic_charge_e": -0.34}, {"ligand": "PH3", "count": 1, "distances_Å": {"Ti–P": 2.692}, "bond_order": 0.37, "relaxed_force_constant_N_per_m": 44, "ligand's_intrinsic_charge_e": 0.19}], "angles_degrees": {"Cl–Ti–Cl": [99, 117, 118], "Cl–Ti–P": [81, 180]}, "centre's_charge_e": {"intrinsic": 1.14, "Bader": 2.07}, "dipole_moment_D": 4.15, "highest_filled_level_eV": -8.24, "orbital_gap_eV": 4.77, "zero_point_energy_kJ_per_mol": 85.8, "entropy_at_298_K_J_per_mol_K": 426, "strongest_harmonic_infrared_bands_[cm⁻¹,km/mol]": [[446, 226], [471, 287], [982, 92], [2458, 24], [2482, 20]], "atoms_Å": "Ti 0.000 0.000 0.000; Cl -0.363 2.154 0.185; Cl -1.546 -0.496 -1.493; Cl -0.375 -0.601 2.089; Cl 2.096 0.053 -0.682; P 0.446 -2.645 -0.222; H -0.601 -3.535 0.091; H 1.469 -3.224 0.556; H 0.807 -3.163 -1.482"}}, {"species": "TiCl4", "name": "titanium tetrachloride", "formula": "Cl4Ti", "spin": "singlet", "starts_relaxed": {"by the learned potential": 16, "by DFT, until clearly higher": 3}, "in_PBE0-D3(BJ)": {"bonds_to_the_centre": [{"ligand": "Cl", "count": 4, "distances_Å": {"Ti–Cl": 2.163}, "bond_order": 1.08, "relaxed_force_constant_N_per_m": 269, "ligand's_intrinsic_charge_e": -0.29}], "angles_degrees": {"Cl–Ti–Cl": [109]}, "centre's_charge_e": {"intrinsic": 1.18, "Bader": 2.06}, "dipole_moment_D": 0.0, "highest_filled_level_eV": -9.63, "orbital_gap_eV": 5.93, "zero_point_energy_kJ_per_mol": 15.2, "entropy_at_298_K_J_per_mol_K": 351, "strongest_harmonic_infrared_bands_[cm⁻¹,km/mol]": [[509, 438]], "atoms_Å": "Ti 0.000 0.000 0.000; Cl 1.561 -1.172 -0.932; Cl 0.659 2.050 0.199; Cl -0.437 -0.809 1.957; Cl -1.782 -0.070 -1.223"}}, {"species": "PH3", "name": "phosphine", "formula": "H3P", "smiles": "P", "spin": "singlet"}], "run_times": ["search over shapes, conformers and spins, with the learned potential OrbMol-v2, 3 runs (4 to 9 atoms): 8 to 58 s each on 4 vCPUs (AMD EPYC).", "PBE0-D3(BJ) relaxations and vibrations, in our DFT code, 3 runs (4 to 9 atoms): 8 to 495 s each on 4 vCPUs (AMD EPYC).", "single points in four functionals, with PBE0's charges and bond orders, in our DFT code, 3 runs (4 to 9 atoms): 8 to 145 s each on 4 vCPUs (AMD EPYC).", "CCSD(T) in a triple-zeta basis, and MP2 in a quadruple-zeta one, in our DFT code (9 atoms): 133 s on 16 vCPUs (AMD EPYC).", "CCSD(T) in a triple-zeta basis, and MP2 in a quadruple-zeta one, in our DFT code (5 atoms): 25 s on 8 vCPUs (AMD EPYC).", "CCSD(T) in a triple-zeta basis, and MP2 in a quadruple-zeta one, in our DFT code (4 atoms): 4 s on 4 vCPUs (AMD EPYC).", "PBE0-D3(BJ) single points of the two unrelaxed fragments, in our DFT code (5 atoms): 15 s on 4 vCPUs (AMD EPYC)."]}